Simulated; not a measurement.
{"formula": "Sr2AlNbO6", "space_group": "Fm-3m", "property": "effective masses", "method": {"name": "r²SCAN without spin–orbit coupling or phonons, as the bare bands' conductivity masses, averaged over each edge's carriers at 300 K", "program": "The DFT code and BoltzTraP2 26.3.1", "known_error": "In our tests against HSE06 with spin–orbit coupling, r²SCAN's mean masses were 8% off for the electrons of 12 semiconductors and 13% off for the holes of nine, which were mostly too light."}, "notes": ["The distance to the next band is the least at one k-point, among the states within 0.1 eV of the edge.", "The remaining notes are on the crystal's structure and ground state.", "In a wide-gap oxide of Ti, V, Nb, Ta, Mo or W, the gap in r²SCAN is typically 0 to 15% below the measured edge of absorption, by our tests."], "values": {"electron_mass_mₑ": 1.2, "electron_density_of_states_mass_mₑ": 3.5, "effective_density_of_conduction_states_at_300_K_per_cm3": 1.7e+20, "conduction_bottom_at": "Γ", "distance_to_the_next_conduction_band_eV": 0.0, "hole_mass_mₑ": 1.8, "hole_density_of_states_mass_mₑ": 5.1, "effective_density_of_valence_states_at_300_K_per_cm3": 2.9e+20, "valence_top_at": "Γ", "distance_to_the_next_valence_band_eV": 0.0}, "structure": {"cell": {"a": 7.787}, "sites": [["Sr", "8c", 0.25, 0.25, 0.25], ["Al", "4a", 0, 0, 0], ["Nb", "4b", 0.5, 0.5, 0.5], ["O", "24e", 0.2455, 0, 0]], "relaxed_in": "r²SCAN", "starting_structure": "a calculated one from the Materials Cloud three-dimensional crystals database, as copied in the data set Massive Atomic Diversity"}, "ground_state": {"method": "r²SCAN", "program": "dft", "energy_above_hull_meV_per_atom": 0, "magnetic_order": "none"}, "notes_on_the_results": {"notes": ["Three bands meet at the conduction bottom.", "Three bands meet at the valence top."]}, "run_times": {"this_property": ["r²SCAN single point with band energies, 4 runs (10 atoms, 4×4×4 k-mesh): from 2 s (bands at 22 k-points) to 8 s (bands at 169 k-points) on 4 vCPUs (AMD EPYC), summing to 20 s.", "r²SCAN single point with band energies, 2 runs (10 atoms, 4×4×4 k-mesh, bands at 320 k-points): 4 to 5 s each on 16 vCPUs (AMD EPYC).", "BoltzTraP2, band interpolation and Boltzmann transport (10 atoms, 6 bands, 323 irreducible k-points): 13 s on 4 vCPUs (Intel Xeon).", "Together these used 4.6 vCPU-minutes."]}}